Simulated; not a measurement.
{"material": "amorphous Si₀.₉La₀.₁O₁.₁₉N₀.₅₁ on 4H-SiC", "family": "amorphous insulators on GaN and silicon carbide", "design": {"channel": "4H-SiC", "host": "Si", "guest": "La", "share": 0.1, "nitrogen": 0.3}, "what": "one periodic stack of amorphous Si₀.₉La₀.₁O₁.₁₉N₀.₅₁ and 4H-SiC(0001), with two interfaces", "formula": "La4C120H24N24O56Si157", "method": "Quenched from the melt with the learned potential PET-MAD, and partly relaxed in r²SCAN with the channel's inner planes held. The barriers use this stack's line-up, HSE06 edges for the channel, and dielectric-dependent PBE0 edges for the vibrating glass. The channel is two mirrored halves, whose backs are capped with hydrogen and face each other across a gap.", "check_against_measurements": {"summary": "Barriers for holes were compared with 18 photoemission values from three groups, mostly of simple oxides on GaN. A change of insulator within one group's values was 0.63 eV off, against 1.03 eV for predicting no change, but among the metal oxides alone it was hardly better than predicting no change. Barriers for electrons failed the same check (1.6 eV off, no better than no change), and oxynitrides, the interface's own dipole and the other properties are unchecked.", "properties": {"barrier for holes": {"bar": "missed, with an error in a change of 0.63 eV, where 0.5 was allowed and predicting no change gives 1.03", "least_change_taken_as_resolved": "0.65 eV"}}, "failed": {"barrier for electrons": "an error in a change of 1.63 eV, against a bar of 0.50 and 1.60 for predicting no change"}}, "known_limit": "Against 12 measured cases on GaN and SiC, ten of this method's conduction edges were within about 0.8 eV, as often high as low. MgO's was about 3 eV too low, and that of an oxide of Al and Ti 1.5 eV too high. So a change in the barrier for electrons between insulators was no better than predicting none.", "caveats": ["By our own rule, a cell is partly crystallised if its cations' strongest Bragg peak is over half a perfect crystal's. Glassy ones have 0.15 to 0.4 of it, and some lie between.", "The hybrid's gaps of these glasses can miss those of real films by about 2 eV either way. Silica's is 9.9 eV against a measured 8.9 (Afanas'ev and Stesmans, 2000), and MgO's barriers on GaN are 2.3 eV for holes and 0.1 for electrons, against a measured 1.2 and 2.8 (Supardan and colleagues, 2019)."], "against_photoemission": "This very pair wasn't compared. In the check's SiO₂ on 4H-SiC, the insulator's conduction edge over the channel's valence edge is 0.13 eV above one group's measured value, and the barrier for holes is 0.88 eV above one group's measured value. Nitrogen moves the valence edge, and this design may miss by another amount.", "quench_ps": 13.8, "partly_crystallised": false, "strongest_bragg_peak_of_the_cations": 0.217, "barriers_ev": {"electrons": 2.003, "holes": 1.392}, "r2scan_gap_at_one_k_point_ev": 2.624, "largest_force_left_ev_angstrom": 0.059, "structure_from_learned_potential": {"lattice_angstrom": [[9.228, 5.328, 0.0], [-9.228, 5.328, 0.0], [0.0, 0.0, 46.185]], "sites_fractional": [["Si", 0.0053, 0.5055, 0.5951], ["Si", 0.1686, 0.8332, 0.5911], ["Si", 0.9941, 0.999, 0.595], ["Si", 0.1617, 0.3341, 0.5939], ["Si", 0.3298, 0.6677, 0.5924], ["Si", 0.3296, 0.1647, 0.5915], ["Si", 0.4935, 0.4979, 0.5917], ["Si", 0.66, 0.8252, 0.5953], ["Si", 0.4995, 0.9994, 0.5911], ["Si", 0.659, 0.3289, 0.5951], ["Si", 0.8417, 0.6748, 0.5963], ["Si", 0.8331, 0.1739, 0.5928], ["C", 0.1647, 0.6662, 0.5782], ["C", 0.3326, 0.9998, 0.578], ["C", 0.1617, 0.1662, 0.581], ["C", 0.3281, 0.4998, 0.5792], ["C", 0.4996, 0.8316, 0.5799], ["C", 0.4976, 0.3332, 0.5793], ["C", 0.6689, 0.6654, 0.5809], ["C", 0.8273, 0.999, 0.5819], ["C", 0.6656, 0.1689, 0.5791], ["C", 0.832, 0.5005, 0.5838], ["C", 0.0014, 0.8372, 0.5799], ["C", 0.9998, 0.3377, 0.579], ["Si", 0.1659, 0.6657, 0.5382], ["Si", 0.333, 0.9998, 0.5379], ["Si", 0.1652, 0.1663, 0.5392], ["Si", 0.3316, 0.4997, 0.5386], ["Si", 0.5004, 0.8329, 0.5388], ["Si", 0.5001, 0.3334, 0.5386], ["Si", 0.6679, 0.6668, 0.5394], ["Si", 0.8318, 0.9994, 0.5397], ["Si", 0.6668, 0.1676, 0.5386], ["Si", 0.8329, 0.5, 0.5402], ["Si", 0.9999, 0.8341, 0.539], ["Si", 0.0004, 0.3349, 0.5387], ["C", 0.1667, 0.5, 0.5253], ["C", 0.3333, 0.8333, 0.5253], ["C", 0.1667, 1.0, 0.5253], ["C", 0.3333, 0.3333, 0.5253], ["C", 0.5, 0.6667, 0.5253], ["C", 0.5, 0.1667, 0.5253], ["C", 0.6667, 0.5, 0.5253], ["C", 0.8333, 0.8333, 0.5253], ["C", 0.6667, 1.0, 0.5253], ["C", 0.8333, 0.3333, 0.5253], ["C", 0.0, 0.6667, 0.5253], ["C", 0.0, 0.1667, 0.5253], ["Si", 0.1667, 0.5, 0.4843], ["Si", 0.3333, 0.8333, 0.4843], ["Si", 0.1667, 1.0, 0.4843], ["Si", 0.3333, 0.3333, 0.4843], ["Si", 0.5, 0.6667, 0.4843], ["Si", 0.5, 0.1667, 0.4843], ["Si", 0.6667, 0.5, 0.4843], ["Si", 0.8333, 0.8333, 0.4843], ["Si", 0.6667, 1.0, 0.4843], ["Si", 0.8333, 0.3333, 0.4843], ["Si", 0.0, 0.6667, 0.4843], ["Si", 0.0, 0.1667, 0.4843], ["C", 0.1667, 0.6667, 0.4707], ["C", 0.3333, 0.0, 0.4707], ["C", 0.1667, 0.1667, 0.4707], ["C", 0.3333, 0.5, 0.4707], ["C", 0.5, 0.8333, 0.4707], ["C", 0.5, 0.3333, 0.4707], ["C", 0.6667, 0.6667, 0.4707], ["C", 0.8333, 0.0, 0.4707], ["C", 0.6667, 0.1667, 0.4707], ["C", 0.8333, 0.5, 0.4707], ["C", 0.0, 0.8333, 0.4707], ["C", 0.0, 0.3333, 0.4707], ["Si", 0.1667, 0.6667, 0.4298], ["Si", 0.3333, 0.0, 0.4298], ["Si", 0.1667, 0.1667, 0.4298], ["Si", 0.3333, 0.5, 0.4298], ["Si", 0.5, 0.8333, 0.4298], ["Si", 0.5, 0.3333, 0.4298], ["Si", 0.6667, 0.6667, 0.4298], ["Si", 0.8333, 0.0, 0.4298], ["Si", 0.6667, 0.1667, 0.4298], ["Si", 0.8333, 0.5, 0.4298], ["Si", 0.0, 0.8333, 0.4298], ["Si", 0.0, 0.3333, 0.4298], ["C", 1.0, 0.5, 0.4163], ["C", 0.1667, 0.8333, 0.4163], ["C", 0.0, 0.0, 0.4163], ["C", 0.1667, 0.3333, 0.4163], ["C", 0.3333, 0.6667, 0.4163], ["C", 0.3333, 0.1667, 0.4163], ["C", 0.5, 0.5, 0.4163], ["C", 0.6667, 0.8333, 0.4163], ["C", 0.5, 1.0, 0.4163], ["C", 0.6667, 0.3333, 0.4163], ["C", 0.8333, 0.6667, 0.4163], ["C", 0.8333, 0.1667, 0.4163], ["Si", 1.0, 0.5, 0.3753], ["Si", 0.1667, 0.8333, 0.3753], ["Si", 0.0, 0.0, 0.3753], ["Si", 0.1667, 0.3333, 0.3753], ["Si", 0.3333, 0.6667, 0.3753], ["Si", 0.3333, 0.1667, 0.3753], ["Si", 0.5, 0.5, 0.3753], ["Si", 0.6667, 0.8333, 0.3753], ["Si", 0.5, 1.0, 0.3753], ["Si", 0.6667, 0.3333, 0.3753], ["Si", 0.8333, 0.6667, 0.3753], ["Si", 0.8333, 0.1667, 0.3753], ["C", 0.1667, 0.6667, 0.3616], ["C", 0.3333, 0.0, 0.3616], ["C", 0.1667, 0.1667, 0.3616], ["C", 0.3333, 0.5, 0.3616], ["C", 0.5, 0.8333, 0.3616], ["C", 0.5, 0.3333, 0.3616], ["C", 0.6667, 0.6667, 0.3616], ["C", 0.8333, 0.0, 0.3616], ["C", 0.6667, 0.1667, 0.3616], ["C", 0.8333, 0.5, 0.3616], ["C", 0.0, 0.8333, 0.3616], ["C", 0.0, 0.3333, 0.3616], ["H", 0.1667, 0.6667, 0.3385], ["H", 0.3333, 0.0, 0.3385], ["H", 0.1667, 0.1667, 0.3385], ["H", 0.3333, 0.5, 0.3385], ["H", 0.5, 0.8333, 0.3385], ["H", 0.5, 0.3333, 0.3385], ["H", 0.6667, 0.6667, 0.3385], ["H", 0.8333, 0.0, 0.3385], ["H", 0.6667, 0.1667, 0.3385], ["H", 0.8333, 0.5, 0.3385], ["H", 0.0, 0.8333, 0.3385], ["H", 0.0, 0.3333, 0.3385], ["Si", 0.0001, 0.5057, 0.0], ["Si", 0.1729, 0.8398, 0.9981], ["Si", 0.0078, 0.0053, 0.0004], ["Si", 0.174, 0.3392, 0.998], ["Si", 0.3292, 0.6699, 0.9955], ["Si", 0.3364, 0.172, 0.0005], ["Si", 0.5001, 0.5031, 0.0033], ["Si", 0.6684, 0.8392, 0.001], ["Si", 0.5056, 0.0053, 0.001], ["Si", 0.6713, 0.3404, 0.0009], ["Si", 0.8356, 0.6708, 0.0035], ["Si", 0.8385, 0.1721, 0.0012], ["C", 0.1675, 0.6716, 0.0122], ["C", 0.3374, 0.0044, 0.013], ["C", 0.1699, 0.1717, 0.0143], ["C", 0.3346, 0.5079, 0.0133], ["C", 0.4991, 0.8344, 0.0129], ["C", 0.503, 0.3361, 0.0144], ["C", 0.6681, 0.6728, 0.0141], ["C", 0.8379, 0.0036, 0.0135], ["C", 0.6711, 0.1728, 0.0141], ["C", 0.8358, 0.5038, 0.0154], ["C", 0.0055, 0.8377, 0.0135], ["C", 0.0051, 0.3396, 0.012], ["Si", 0.1671, 0.6678, 0.0538], ["Si", 0.3336, 0.0004, 0.0544], ["Si", 0.1672, 0.1679, 0.0546], ["Si", 0.3327, 0.5018, 0.0541], ["Si", 0.4989, 0.8324, 0.0542], ["Si", 0.4999, 0.3329, 0.0551], ["Si", 0.6665, 0.668, 0.0553], ["Si", 0.8344, 0.0006, 0.0547], ["Si", 0.6673, 0.1678, 0.0549], ["Si", 0.8341, 0.5003, 0.0555], ["Si", 0.0021, 0.8343, 0.0547], ["Si", 0.0014, 0.3347, 0.054], ["C", 0.1667, 0.5, 0.068], ["C", 0.3333, 0.8333, 0.068], ["C", 0.1667, 1.0, 0.068], ["C", 0.3333, 0.3333, 0.068], ["C", 0.5, 0.6667, 0.068], ["C", 0.5, 0.1667, 0.068], ["C", 0.6667, 0.5, 0.068], ["C", 0.8333, 0.8333, 0.068], ["C", 0.6667, 1.0, 0.068], ["C", 0.8333, 0.3333, 0.068], ["C", 0.0, 0.6667, 0.068], ["C", 0.0, 0.1667, 0.068], ["Si", 0.1667, 0.5, 0.109], ["Si", 0.3333, 0.8333, 0.109], ["Si", 0.1667, 1.0, 0.109], ["Si", 0.3333, 0.3333, 0.109], ["Si", 0.5, 0.6667, 0.109], ["Si", 0.5, 0.1667, 0.109], ["Si", 0.6667, 0.5, 0.109], ["Si", 0.8333, 0.8333, 0.109], ["Si", 0.6667, 1.0, 0.109], ["Si", 0.8333, 0.3333, 0.109], ["Si", 0.0, 0.6667, 0.109], ["Si", 0.0, 0.1667, 0.109], ["C", 0.1667, 0.6667, 0.1227], ["C", 0.3333, 0.0, 0.1227], ["C", 0.1667, 0.1667, 0.1227], ["C", 0.3333, 0.5, 0.1227], ["C", 0.5, 0.8333, 0.1227], ["C", 0.5, 0.3333, 0.1227], ["C", 0.6667, 0.6667, 0.1227], ["C", 0.8333, 0.0, 0.1227], ["C", 0.6667, 0.1667, 0.1227], ["C", 0.8333, 0.5, 0.1227], ["C", 0.0, 0.8333, 0.1227], ["C", 0.0, 0.3333, 0.1227], ["Si", 0.1667, 0.6667, 0.1636], ["Si", 0.3333, 0.0, 0.1636], ["Si", 0.1667, 0.1667, 0.1636], ["Si", 0.3333, 0.5, 0.1636], ["Si", 0.5, 0.8333, 0.1636], ["Si", 0.5, 0.3333, 0.1636], ["Si", 0.6667, 0.6667, 0.1636], ["Si", 0.8333, 0.0, 0.1636], ["Si", 0.6667, 0.1667, 0.1636], ["Si", 0.8333, 0.5, 0.1636], ["Si", 0.0, 0.8333, 0.1636], ["Si", 0.0, 0.3333, 0.1636], ["C", 1.0, 0.5, 0.1771], ["C", 0.1667, 0.8333, 0.1771], ["C", 0.0, 0.0, 0.1771], ["C", 0.1667, 0.3333, 0.1771], ["C", 0.3333, 0.6667, 0.1771], ["C", 0.3333, 0.1667, 0.1771], ["C", 0.5, 0.5, 0.1771], ["C", 0.6667, 0.8333, 0.1771], ["C", 0.5, 1.0, 0.1771], ["C", 0.6667, 0.3333, 0.1771], ["C", 0.8333, 0.6667, 0.1771], ["C", 0.8333, 0.1667, 0.1771], ["Si", 1.0, 0.5, 0.2181], ["Si", 0.1667, 0.8333, 0.2181], ["Si", 0.0, 0.0, 0.2181], ["Si", 0.1667, 0.3333, 0.2181], ["Si", 0.3333, 0.6667, 0.2181], ["Si", 0.3333, 0.1667, 0.2181], ["Si", 0.5, 0.5, 0.2181], ["Si", 0.6667, 0.8333, 0.2181], ["Si", 0.5, 1.0, 0.2181], ["Si", 0.6667, 0.3333, 0.2181], ["Si", 0.8333, 0.6667, 0.2181], ["Si", 0.8333, 0.1667, 0.2181], ["C", 0.1667, 0.6667, 0.2317], ["C", 0.3333, 0.0, 0.2317], ["C", 0.1667, 0.1667, 0.2317], ["C", 0.3333, 0.5, 0.2317], ["C", 0.5, 0.8333, 0.2317], ["C", 0.5, 0.3333, 0.2317], ["C", 0.6667, 0.6667, 0.2317], ["C", 0.8333, 0.0, 0.2317], ["C", 0.6667, 0.1667, 0.2317], ["C", 0.8333, 0.5, 0.2317], ["C", 0.0, 0.8333, 0.2317], ["C", 0.0, 0.3333, 0.2317], ["H", 0.1667, 0.6667, 0.2549], ["H", 0.3333, 0.0, 0.2549], ["H", 0.1667, 0.1667, 0.2549], ["H", 0.3333, 0.5, 0.2549], ["H", 0.5, 0.8333, 0.2549], ["H", 0.5, 0.3333, 0.2549], ["H", 0.6667, 0.6667, 0.2549], ["H", 0.8333, 0.0, 0.2549], ["H", 0.6667, 0.1667, 0.2549], ["H", 0.8333, 0.5, 0.2549], ["H", 0.0, 0.8333, 0.2549], ["H", 0.0, 0.3333, 0.2549], ["O", 0.6798, 0.0232, 0.9189], ["O", 0.6094, 0.6577, 0.7168], ["O", 0.9733, 0.6006, 0.7855], ["Si", 0.5517, 0.0838, 0.7869], ["La", 0.1361, 0.44, 0.918], ["Si", 0.1782, 0.019, 0.9493], ["N", 0.29, 0.2325, 0.7543], ["N", 0.2494, 0.4303, 0.7673], ["Si", 0.4399, 0.5955, 0.7073], ["N", 0.0379, 0.5168, 0.6338], ["N", 0.1748, 0.7621, 0.7383], ["O", 0.5445, 0.998, 0.869], ["Si", 0.5366, 0.8051, 0.8053], ["Si", 0.4427, 0.3613, 0.884], ["N", 0.0179, 0.0215, 0.8646], ["N", 0.3079, 0.6759, 0.9588], ["O", 0.4965, 0.0113, 0.6262], ["Si", 0.9348, 0.8374, 0.8559], ["O", 0.7298, 0.5124, 0.8146], ["N", 0.3283, 0.1765, 0.9627], ["O", 0.5675, 0.7773, 0.8927], ["O", 0.1647, 0.029, 0.9146], ["O", 0.466, 0.4971, 0.6264], ["N", 0.8209, 0.5664, 0.9183], ["Si", 0.9554, 0.856, 0.6531], ["O", 0.0775, 0.5217, 0.7077], ["O", 0.126, 0.6776, 0.9131], ["La", 0.2638, 0.794, 0.8606], ["Si", 0.8475, 0.8671, 0.7894], ["Si", 0.8125, 0.5762, 0.7834], ["O", 0.6215, 0.2928, 0.6304], ["O", 0.9718, 0.9827, 0.6305], ["N", 0.2353, 0.772, 0.6792], ["Si", 0.9564, 0.6048, 0.8945], ["N", 0.199, 0.3476, 0.9619], ["O", 0.8241, 0.1533, 0.9656], ["Si", 0.1906, 0.69, 0.6443], ["Si", 0.4015, 0.1854, 0.7356], ["Si", 0.2551, 0.7728, 0.9389], ["N", 0.5889, 0.2131, 0.812], ["O", 0.5349, 0.0107, 0.9657], ["O", 0.8783, 0.7104, 0.6315], ["Si", 0.015, 0.0928, 0.8311], ["Si", 0.8198, 0.0739, 0.7928], ["La", 0.7144, 0.2577, 0.8586], ["N", 0.481, 0.5176, 0.8648], ["N", 0.9179, 0.1681, 0.8221], ["N", 0.2709, 0.0301, 0.717], ["O", 0.8208, 0.6518, 0.9681], ["O", 0.3406, 0.1547, 0.6264], ["N", 0.439, 0.0746, 0.759], ["O", 0.9611, 0.2951, 0.6764], ["O", 0.4857, 0.6916, 0.7788], ["Si", 0.7291, 0.6507, 0.6953], ["Si", 0.2933, 0.3286, 0.7908], ["O", 0.57, 0.3242, 0.8792], ["O", 0.1746, 0.1487, 0.8094], ["Si", 0.1585, 0.9788, 0.8094], ["N", 0.7165, 0.891, 0.8046], ["N", 0.4158, 0.4068, 0.9179], ["O", 0.4809, 0.9226, 0.8026], ["O", 0.8197, 0.3266, 0.7223], ["Si", 0.3263, 0.6111, 0.7645], ["Si", 0.6795, 0.014, 0.9534], ["O", 0.1357, 0.3278, 0.6294], ["Si", 0.3411, 0.5256, 0.8461], ["Si", 0.9733, 0.3493, 0.7093], ["Si", 0.7156, 0.3976, 0.7286], ["Si", 0.545, 0.6303, 0.6487], ["O", 0.3355, 0.4193, 0.71], ["O", 0.8558, 0.8069, 0.6828], ["O", 0.6392, 0.5735, 0.6663], ["O", 0.4575, 0.3728, 0.7993], ["O", 0.0719, 0.2198, 0.9047], ["O", 0.2648, 0.4069, 0.8213], ["Si", 0.8317, 0.5166, 0.9518], ["Si", 0.2645, 0.9418, 0.7479], ["O", 0.917, 0.0222, 0.7718], ["O", 0.9748, 0.5092, 0.9639], ["O", 0.6353, 0.7845, 0.6307], ["O", 0.1737, 0.8133, 0.6262], ["O", 0.2366, 0.5485, 0.8682], ["Si", 0.9988, 0.3403, 0.6431], ["N", 0.3522, 0.6629, 0.7279], ["N", 0.1919, 0.8676, 0.9597], ["O", 0.8156, 0.7226, 0.7728], ["O", 0.6743, 0.8605, 0.9642], ["O", 0.0544, 0.2755, 0.7266], ["O", 0.4428, 0.6418, 0.6736], ["O", 0.03, 1.0, 0.9651], ["O", 0.3847, 0.8655, 0.913], ["Si", 0.2152, 0.6808, 0.7114], ["O", 0.2367, 0.6663, 0.7855], ["O", 0.1151, 0.934, 0.6675], ["N", 0.1619, 0.8945, 0.7793], ["O", 0.496, 0.4866, 0.9678], ["O", 0.7571, 0.7631, 0.8605], ["Si", 0.1363, 0.1281, 0.8907], ["O", 0.8508, 0.2129, 0.6274], ["Si", 0.5447, 0.9198, 0.8981], ["Si", 0.3477, 0.3429, 0.9508], ["Si", 0.5851, 0.7005, 0.8619], ["O", 0.417, 0.0801, 0.6718], ["O", 0.5475, 0.297, 0.718], ["Si", 0.2579, 0.9528, 0.6834], ["Si", 0.223, 0.3295, 0.7366], ["O", 0.6935, 0.3671, 0.9653], ["O", 0.2458, 0.961, 0.8351], ["O", 0.9366, 0.4502, 0.8839], ["O", 0.2869, 0.2279, 0.873], ["O", 0.7137, 0.1151, 0.7755], ["O", 0.323, 0.6797, 0.6279], ["La", 0.6354, 0.6336, 0.9283], ["Si", 0.6016, 0.3619, 0.7978], ["N", 0.6974, 0.4261, 0.7646], ["Si", 0.1277, 0.7194, 0.7735], ["Si", 0.475, 0.1407, 0.6399], ["N", 0.9692, 0.9013, 0.8184], ["N", 0.4704, 0.7115, 0.837], ["O", 0.7871, 0.5532, 0.7112], ["N", 0.9981, 0.7343, 0.8689]]}, "structure_after_r2scan": {"lattice_angstrom": [[9.228, 5.328, 0.0], [-9.228, 5.328, 0.0], [0.0, 0.0, 46.185]], "sites_fractional": [["Si", 0.0041, 0.5014, 0.5949], ["Si", 0.168, 0.8296, 0.5912], ["Si", 0.9936, 0.9951, 0.5952], ["Si", 0.1612, 0.3301, 0.5935], ["Si", 0.3296, 0.6648, 0.5922], ["Si", 0.3292, 0.1618, 0.5916], ["Si", 0.4928, 0.4949, 0.5916], ["Si", 0.659, 0.8218, 0.5954], ["Si", 0.4988, 0.9967, 0.5909], ["Si", 0.658, 0.3253, 0.5951], ["Si", 0.8403, 0.671, 0.596], ["Si", 0.8319, 0.1704, 0.5925], ["C", 0.1641, 0.6631, 0.5781], ["C", 0.3316, 0.9967, 0.578], ["C", 0.1613, 0.1627, 0.581], ["C", 0.3276, 0.497, 0.5791], ["C", 0.4992, 0.8293, 0.5799], ["C", 0.4969, 0.3307, 0.5793], ["C", 0.668, 0.6625, 0.5807], ["C", 0.827, 0.996, 0.5821], ["C", 0.665, 0.1659, 0.5789], ["C", 0.831, 0.4972, 0.5837], ["C", 0.0011, 0.8341, 0.5799], ["C", 0.9993, 0.3343, 0.5788], ["Si", 0.1658, 0.6652, 0.5382], ["Si", 0.3327, 0.9992, 0.5381], ["Si", 0.1652, 0.1656, 0.5393], ["Si", 0.3314, 0.4992, 0.5386], ["Si", 0.5003, 0.8325, 0.5388], ["Si", 0.5, 0.333, 0.5387], ["Si", 0.6678, 0.6662, 0.5394], ["Si", 0.8316, 0.9987, 0.5398], ["Si", 0.6667, 0.1672, 0.5386], ["Si", 0.8326, 0.4993, 0.5402], ["Si", 0.0, 0.8337, 0.5391], ["Si", 0.0004, 0.3345, 0.5387], ["C", 0.1667, 0.5, 0.5253], ["C", 0.3333, 0.8333, 0.5253], ["C", 0.1667, 1.0, 0.5253], ["C", 0.3333, 0.3333, 0.5253], ["C", 0.5, 0.6667, 0.5253], ["C", 0.5, 0.1667, 0.5253], ["C", 0.6667, 0.5, 0.5253], ["C", 0.8333, 0.8333, 0.5253], ["C", 0.6667, 1.0, 0.5253], ["C", 0.8333, 0.3333, 0.5253], ["C", 0.0, 0.6667, 0.5253], ["C", 0.0, 0.1667, 0.5253], ["Si", 0.1667, 0.5, 0.4843], ["Si", 0.3333, 0.8333, 0.4843], ["Si", 0.1667, 1.0, 0.4843], ["Si", 0.3333, 0.3333, 0.4843], ["Si", 0.5, 0.6667, 0.4843], ["Si", 0.5, 0.1667, 0.4843], ["Si", 0.6667, 0.5, 0.4843], ["Si", 0.8333, 0.8333, 0.4843], ["Si", 0.6667, 1.0, 0.4843], ["Si", 0.8333, 0.3333, 0.4843], ["Si", 0.0, 0.6667, 0.4843], ["Si", 0.0, 0.1667, 0.4843], ["C", 0.1667, 0.6667, 0.4707], ["C", 0.3333, 0.0, 0.4707], ["C", 0.1667, 0.1667, 0.4707], ["C", 0.3333, 0.5, 0.4707], ["C", 0.5, 0.8333, 0.4707], ["C", 0.5, 0.3333, 0.4707], ["C", 0.6667, 0.6667, 0.4707], ["C", 0.8333, 0.0, 0.4707], ["C", 0.6667, 0.1667, 0.4707], ["C", 0.8333, 0.5, 0.4707], ["C", 0.0, 0.8333, 0.4707], ["C", 0.0, 0.3333, 0.4707], ["Si", 0.1667, 0.6667, 0.4298], ["Si", 0.3333, 0.0, 0.4298], ["Si", 0.1667, 0.1667, 0.4298], ["Si", 0.3333, 0.5, 0.4298], ["Si", 0.5, 0.8333, 0.4298], ["Si", 0.5, 0.3333, 0.4298], ["Si", 0.6667, 0.6667, 0.4298], ["Si", 0.8333, 0.0, 0.4298], ["Si", 0.6667, 0.1667, 0.4298], ["Si", 0.8333, 0.5, 0.4298], ["Si", 0.0, 0.8333, 0.4298], ["Si", 0.0, 0.3333, 0.4298], ["C", 1.0, 0.5, 0.4163], ["C", 0.1667, 0.8333, 0.4163], ["C", 0.0, 0.0, 0.4163], ["C", 0.1667, 0.3333, 0.4163], ["C", 0.3333, 0.6667, 0.4163], ["C", 0.3333, 0.1667, 0.4163], ["C", 0.5, 0.5, 0.4163], ["C", 0.6667, 0.8333, 0.4163], ["C", 0.5, 1.0, 0.4163], ["C", 0.6667, 0.3333, 0.4163], ["C", 0.8333, 0.6667, 0.4163], ["C", 0.8333, 0.1667, 0.4163], ["Si", 1.0, 0.5, 0.3753], ["Si", 0.1667, 0.8333, 0.3753], ["Si", 0.0, 0.0, 0.3753], ["Si", 0.1667, 0.3333, 0.3753], ["Si", 0.3333, 0.6667, 0.3753], ["Si", 0.3333, 0.1667, 0.3753], ["Si", 0.5, 0.5, 0.3753], ["Si", 0.6667, 0.8333, 0.3753], ["Si", 0.5, 1.0, 0.3753], ["Si", 0.6667, 0.3333, 0.3753], ["Si", 0.8333, 0.6667, 0.3753], ["Si", 0.8333, 0.1667, 0.3753], ["C", 0.1667, 0.6667, 0.3616], ["C", 0.3333, 0.0, 0.3616], ["C", 0.1667, 0.1667, 0.3616], ["C", 0.3333, 0.5, 0.3616], ["C", 0.5, 0.8333, 0.3616], ["C", 0.5, 0.3333, 0.3616], ["C", 0.6667, 0.6667, 0.3616], ["C", 0.8333, 0.0, 0.3616], ["C", 0.6667, 0.1667, 0.3616], ["C", 0.8333, 0.5, 0.3616], ["C", 0.0, 0.8333, 0.3616], ["C", 0.0, 0.3333, 0.3616], ["H", 0.1667, 0.6667, 0.3385], ["H", 0.3333, 0.0, 0.3385], ["H", 0.1667, 0.1667, 0.3385], ["H", 0.3333, 0.5, 0.3385], ["H", 0.5, 0.8333, 0.3385], ["H", 0.5, 0.3333, 0.3385], ["H", 0.6667, 0.6667, 0.3385], ["H", 0.8333, 0.0, 0.3385], ["H", 0.6667, 0.1667, 0.3385], ["H", 0.8333, 0.5, 0.3385], ["H", 0.0, 0.8333, 0.3385], ["H", 0.0, 0.3333, 0.3385], ["Si", 0.9991, 0.5027, 1.0], ["Si", 0.1718, 0.836, 0.9981], ["Si", 0.007, 0.0021, 0.0001], ["Si", 0.1733, 0.3361, 0.9976], ["Si", 0.3286, 0.6668, 0.9956], ["Si", 0.3352, 0.1683, 0.0003], ["Si", 0.4991, 0.5, 0.0028], ["Si", 0.6676, 0.8366, 0.001], ["Si", 0.5049, 0.0026, 0.0008], ["Si", 0.6702, 0.3376, 0.0008], ["Si", 0.8343, 0.6679, 0.0031], ["Si", 0.8373, 0.1692, 0.0008], ["C", 0.1665, 0.6685, 0.0123], ["C", 0.3368, 0.0015, 0.0129], ["C", 0.1689, 0.1689, 0.0142], ["C", 0.334, 0.5048, 0.0133], ["C", 0.4988, 0.8324, 0.013], ["C", 0.5021, 0.3335, 0.0143], ["C", 0.6671, 0.67, 0.0138], ["C", 0.8377, 0.0015, 0.0134], ["C", 0.6703, 0.1705, 0.0139], ["C", 0.8349, 0.5015, 0.0154], ["C", 0.004, 0.8345, 0.0135], ["C", 0.004, 0.3367, 0.0118], ["Si", 0.1667, 0.6673, 0.0537], ["Si", 0.3336, 1.0, 0.0542], ["Si", 0.167, 0.1674, 0.0544], ["Si", 0.3327, 0.5013, 0.054], ["Si", 0.4987, 0.8319, 0.0541], ["Si", 0.4998, 0.3324, 0.0549], ["Si", 0.6662, 0.6676, 0.055], ["Si", 0.8345, 0.0003, 0.0545], ["Si", 0.6671, 0.1675, 0.0547], ["Si", 0.8339, 0.4999, 0.0553], ["Si", 0.0017, 0.8336, 0.0545], ["Si", 0.0012, 0.334, 0.0538], ["C", 0.1667, 0.5, 0.068], ["C", 0.3333, 0.8333, 0.068], ["C", 0.1667, 1.0, 0.068], ["C", 0.3333, 0.3333, 0.068], ["C", 0.5, 0.6667, 0.068], ["C", 0.5, 0.1667, 0.068], ["C", 0.6667, 0.5, 0.068], ["C", 0.8333, 0.8333, 0.068], ["C", 0.6667, 1.0, 0.068], ["C", 0.8333, 0.3333, 0.068], ["C", 0.0, 0.6667, 0.068], ["C", 0.0, 0.1667, 0.068], ["Si", 0.1667, 0.5, 0.109], ["Si", 0.3333, 0.8333, 0.109], ["Si", 0.1667, 1.0, 0.109], ["Si", 0.3333, 0.3333, 0.109], ["Si", 0.5, 0.6667, 0.109], ["Si", 0.5, 0.1667, 0.109], ["Si", 0.6667, 0.5, 0.109], ["Si", 0.8333, 0.8333, 0.109], ["Si", 0.6667, 1.0, 0.109], ["Si", 0.8333, 0.3333, 0.109], ["Si", 0.0, 0.6667, 0.109], ["Si", 0.0, 0.1667, 0.109], ["C", 0.1667, 0.6667, 0.1227], ["C", 0.3333, 0.0, 0.1227], ["C", 0.1667, 0.1667, 0.1227], ["C", 0.3333, 0.5, 0.1227], ["C", 0.5, 0.8333, 0.1227], ["C", 0.5, 0.3333, 0.1227], ["C", 0.6667, 0.6667, 0.1227], ["C", 0.8333, 0.0, 0.1227], ["C", 0.6667, 0.1667, 0.1227], ["C", 0.8333, 0.5, 0.1227], ["C", 0.0, 0.8333, 0.1227], ["C", 0.0, 0.3333, 0.1227], ["Si", 0.1667, 0.6667, 0.1636], ["Si", 0.3333, 0.0, 0.1636], ["Si", 0.1667, 0.1667, 0.1636], ["Si", 0.3333, 0.5, 0.1636], ["Si", 0.5, 0.8333, 0.1636], ["Si", 0.5, 0.3333, 0.1636], ["Si", 0.6667, 0.6667, 0.1636], ["Si", 0.8333, 0.0, 0.1636], ["Si", 0.6667, 0.1667, 0.1636], ["Si", 0.8333, 0.5, 0.1636], ["Si", 0.0, 0.8333, 0.1636], ["Si", 0.0, 0.3333, 0.1636], ["C", 1.0, 0.5, 0.1771], ["C", 0.1667, 0.8333, 0.1771], ["C", 0.0, 0.0, 0.1771], ["C", 0.1667, 0.3333, 0.1771], ["C", 0.3333, 0.6667, 0.1771], ["C", 0.3333, 0.1667, 0.1771], ["C", 0.5, 0.5, 0.1771], ["C", 0.6667, 0.8333, 0.1771], ["C", 0.5, 1.0, 0.1771], ["C", 0.6667, 0.3333, 0.1771], ["C", 0.8333, 0.6667, 0.1771], ["C", 0.8333, 0.1667, 0.1771], ["Si", 1.0, 0.5, 0.2181], ["Si", 0.1667, 0.8333, 0.2181], ["Si", 0.0, 0.0, 0.2181], ["Si", 0.1667, 0.3333, 0.2181], ["Si", 0.3333, 0.6667, 0.2181], ["Si", 0.3333, 0.1667, 0.2181], ["Si", 0.5, 0.5, 0.2181], ["Si", 0.6667, 0.8333, 0.2181], ["Si", 0.5, 1.0, 0.2181], ["Si", 0.6667, 0.3333, 0.2181], ["Si", 0.8333, 0.6667, 0.2181], ["Si", 0.8333, 0.1667, 0.2181], ["C", 0.1667, 0.6667, 0.2317], ["C", 0.3333, 0.0, 0.2317], ["C", 0.1667, 0.1667, 0.2317], ["C", 0.3333, 0.5, 0.2317], ["C", 0.5, 0.8333, 0.2317], ["C", 0.5, 0.3333, 0.2317], ["C", 0.6667, 0.6667, 0.2317], ["C", 0.8333, 0.0, 0.2317], ["C", 0.6667, 0.1667, 0.2317], ["C", 0.8333, 0.5, 0.2317], ["C", 0.0, 0.8333, 0.2317], ["C", 0.0, 0.3333, 0.2317], ["H", 0.1667, 0.6667, 0.2549], ["H", 0.3333, 0.0, 0.2549], ["H", 0.1667, 0.1667, 0.2549], ["H", 0.3333, 0.5, 0.2549], ["H", 0.5, 0.8333, 0.2549], ["H", 0.5, 0.3333, 0.2549], ["H", 0.6667, 0.6667, 0.2549], ["H", 0.8333, 0.0, 0.2549], ["H", 0.6667, 0.1667, 0.2549], ["H", 0.8333, 0.5, 0.2549], ["H", 0.0, 0.8333, 0.2549], ["H", 0.0, 0.3333, 0.2549], ["O", 0.6766, 0.0125, 0.9184], ["O", 0.6083, 0.6432, 0.7168], ["O", 0.9732, 0.5837, 0.786], ["Si", 0.5521, 0.0659, 0.7864], ["La", 0.1348, 0.429, 0.9172], ["Si", 0.1772, 0.0126, 0.9492], ["N", 0.2887, 0.2168, 0.7534], ["N", 0.2487, 0.4139, 0.7666], ["Si", 0.4392, 0.5823, 0.7072], ["N", 0.0379, 0.5099, 0.6335], ["N", 0.1705, 0.7443, 0.7381], ["O", 0.5413, 0.9827, 0.8685], ["Si", 0.5359, 0.7871, 0.8047], ["Si", 0.4407, 0.3487, 0.884], ["N", 0.018, 0.0077, 0.8641], ["N", 0.3069, 0.67, 0.9591], ["O", 0.4955, 0.0079, 0.626], ["Si", 0.9345, 0.8234, 0.8558], ["O", 0.7279, 0.4942, 0.8142], ["N", 0.3265, 0.1704, 0.9625], ["O", 0.5638, 0.7645, 0.8925], ["O", 0.1612, 0.0198, 0.9145], ["O", 0.4658, 0.4924, 0.6262], ["N", 0.8208, 0.5609, 0.9182], ["Si", 0.9544, 0.8478, 0.6531], ["O", 0.0808, 0.508, 0.7057], ["O", 0.1246, 0.6672, 0.9132], ["La", 0.2645, 0.7799, 0.8599], ["Si", 0.8466, 0.8487, 0.7889], ["Si", 0.8121, 0.5585, 0.7833], ["O", 0.6197, 0.2881, 0.6303], ["O", 0.9714, 0.9755, 0.6307], ["N", 0.2356, 0.7619, 0.6791], ["Si", 0.9556, 0.5937, 0.8946], ["N", 0.1986, 0.3421, 0.9615], ["O", 0.8214, 0.1491, 0.9651], ["Si", 0.1896, 0.6821, 0.6441], ["Si", 0.4013, 0.1686, 0.7356], ["Si", 0.2529, 0.7645, 0.939], ["N", 0.5922, 0.1956, 0.8115], ["O", 0.5339, 0.007, 0.9654], ["O", 0.8768, 0.7039, 0.6312], ["Si", 0.0147, 0.0771, 0.8305], ["Si", 0.8192, 0.0559, 0.7919], ["La", 0.7123, 0.244, 0.8585], ["N", 0.4817, 0.5038, 0.8644], ["N", 0.9181, 0.1516, 0.8207], ["N", 0.2719, 0.0135, 0.717], ["O", 0.8188, 0.6466, 0.9677], ["O", 0.3398, 0.1501, 0.6265], ["N", 0.4372, 0.0574, 0.759], ["O", 0.9615, 0.2813, 0.6756], ["O", 0.4837, 0.6707, 0.7787], ["Si", 0.7284, 0.6384, 0.6951], ["Si", 0.2937, 0.312, 0.7899], ["O", 0.5645, 0.3063, 0.8797], ["O", 0.173, 0.131, 0.8086], ["Si", 0.157, 0.9616, 0.8092], ["N", 0.7158, 0.8729, 0.804], ["N", 0.4143, 0.3985, 0.9176], ["O", 0.48, 0.904, 0.8015], ["O", 0.8215, 0.3148, 0.7213], ["Si", 0.3251, 0.5944, 0.7643], ["Si", 0.6772, 0.0085, 0.9531], ["O", 0.1336, 0.3199, 0.6289], ["Si", 0.3413, 0.5093, 0.8454], ["Si", 0.9745, 0.3362, 0.7084], ["Si", 0.7152, 0.3827, 0.7281], ["Si", 0.5452, 0.6242, 0.6487], ["O", 0.3356, 0.4059, 0.7094], ["O", 0.8552, 0.7955, 0.6829], ["O", 0.639, 0.5656, 0.6659], ["O", 0.4563, 0.3503, 0.7982], ["O", 0.0638, 0.206, 0.9041], ["O", 0.2679, 0.3916, 0.8205], ["Si", 0.8301, 0.5108, 0.9517], ["Si", 0.2627, 0.924, 0.7478], ["O", 0.9154, 0.0023, 0.771], ["O", 0.9731, 0.5047, 0.9639], ["O", 0.6337, 0.7786, 0.6306], ["O", 0.1732, 0.8065, 0.6262], ["O", 0.2337, 0.531, 0.8671], ["Si", 0.9978, 0.3333, 0.6427], ["N", 0.3514, 0.6492, 0.7278], ["N", 0.1907, 0.8615, 0.9595], ["O", 0.8164, 0.7049, 0.7723], ["O", 0.6729, 0.8562, 0.9641], ["O", 0.0545, 0.2617, 0.7257], ["O", 0.4421, 0.6319, 0.6738], ["O", 0.029, 0.9942, 0.9649], ["O", 0.3826, 0.8543, 0.913], ["Si", 0.2153, 0.6676, 0.711], ["O", 0.2357, 0.6495, 0.7852], ["O", 0.1139, 0.923, 0.6676], ["N", 0.1607, 0.8769, 0.7792], ["O", 0.494, 0.4812, 0.9674], ["O", 0.7571, 0.7498, 0.8618], ["Si", 0.1316, 0.1167, 0.8904], ["O", 0.8486, 0.21, 0.6269], ["Si", 0.5414, 0.9069, 0.8979], ["Si", 0.3471, 0.3368, 0.9505], ["Si", 0.584, 0.6866, 0.8616], ["O", 0.4147, 0.0716, 0.6716], ["O", 0.5471, 0.2797, 0.7177], ["Si", 0.2573, 0.9413, 0.6832], ["Si", 0.2226, 0.3142, 0.7358], ["O", 0.6916, 0.3623, 0.9652], ["O", 0.2461, 0.9464, 0.8347], ["O", 0.9333, 0.4366, 0.885], ["O", 0.2826, 0.2192, 0.873], ["O", 0.7124, 0.0951, 0.7743], ["O", 0.3231, 0.6747, 0.6277], ["La", 0.6368, 0.6269, 0.9277], ["Si", 0.602, 0.3428, 0.7973], ["N", 0.7, 0.409, 0.7642], ["Si", 0.1264, 0.7021, 0.7734], ["Si", 0.4737, 0.1361, 0.6401], ["N", 0.968, 0.884, 0.8181], ["N", 0.4697, 0.6955, 0.8365], ["O", 0.7846, 0.5381, 0.7106], ["N", 0.9989, 0.7198, 0.8682]]}, "definitions": "The barrier for holes is the channel's valence edge less the insulator's, and that for electrons is the insulator's conduction edge less the channel's. By our own rule, the glass's valence edge passes over one filled level for every 20 anions, which in oxides usually puts it 0.2 to 0.7 eV under the highest, and with nitrogen can put it further. Its conduction edge passes over up to as many empty levels that are spread over fewer than ten atoms.", "run_times": ["r²SCAN and HSE06 on the channel's crystal (8 atoms): 8 s on 16 vCPUs (Intel Xeon).", "melt, quench and vibrations of the glass with PET-MAD, 6 runs (116 atoms): 2,713 to 3,152 s each on 4 vCPUs (AMD EPYC).", "r²SCAN relaxation of the glass in the DFT code, 6 runs (116 atoms): 167 to 418 s each on 16 vCPUs (AMD EPYC, Intel Xeon).", "levels of the glass in the DFT code, once with HSE06 and twice with dielectric-dependent PBE0, 6 runs (116 atoms): 195 to 285 s each on 16 vCPUs (AMD EPYC).", "melt and quench of the insulator on the channel with PET-MAD, 10 runs (289 atoms): 888 to 1,805 s each on 16 vCPUs (AMD EPYC, Intel Xeon).", "r²SCAN relaxation of the stack in the DFT code, 10 runs (385 atoms): 167 to 795 s each on 16 vCPUs (AMD EPYC, Intel Xeon)."]}